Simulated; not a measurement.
{"film": "amorphous In–Ga–Zn oxide (In:Ga:Zn = 2:1:3)", "defect": "one H in an oxygen vacancy", "method": "Plane-wave PAW DFT in VASP 6.6.1, with the potentials In_d, Ga_d_GW, Zn, O and H, at 450 eV, in a periodic amorphous cell of about 72 metal atoms, made self-consistent at the one k-point (¼, ¼, ¼). Each run begins with a rough one in PBEsol, which in a charged cell gives a BRMIX warning, as it starts from neutral atoms. Every run is a single point at a structure that r²SCAN relaxed in our DFT code, in a cell that a learned potential had quenched. A defect's structure is a minimum from a search about one site. It needn't be the lowest there, nor its charge the stable one. The cell has one defect for about 100 O, and a uniform background cancels any charge. Its O are matched to the perfect film's by the least movement, which also names any vacant site, and a distance from the defect is from the nearest of that site and its H. r²SCAN and LAK are meta-GGAs, and HSE06 is a screened hybrid. A shift is a core electron's binding energy, as XPS sees it, less its element's mean in the perfect cell. An initial-state shift has no hole, and is that of the depth of r²SCAN's 1s level, for the metals too. A shift with the hole comes from the cost in total energy of taking an electron from one atom's O 1s, In 3d, Ga 2p or Zn 2p shell and out of the cell, while the valence electrons relax, without spin, and the atoms and the other core electrons are held. That cost less the 1s level's depth is set against its mean over eight O, or two atoms of that metal, drawn at random from the perfect cell, and the difference is added to the initial-state shift. A defect's cell is aligned with the perfect one on the levels of the half of the atoms that lie furthest from the defect. The atoms described are any hydroxyl's O, the nearest metal to any H on metal and, where electrons are trapped, the nearby metal or pair of metals whose spheres gain most s electrons in r²SCAN. Beside an H, those must also match the metals that hold the electrons in our DFT code. If that leaves no O or no metal, the most changed one is added, which is that within 4 Å whose 1s level the defect moves most, up or down. In, Ga and Zn count as bonded to O within 2.65, 2.35 and 2.5 Å, and to H within 2.45, 2.2 and 2.25, and H to O within 1.3.", "film's_making": "The film is modelled by 7 cubic, periodic and stoichiometric cells of 162 atoms, with no surface and no hydrogen of their own. A learned potential cooled each from a melt, at 10 K/ps from 1,900 to 700 K, at no pressure. 3 more of this film's cells were dropped for beginning to crystallise. r²SCAN relaxed the cells to zero pressure, though a cube keeps a shear stress of about 1 GPa, and aged them: it put a vacancy (neutral, and +2) or a proton at each O, or a hydride beside each metal atom, relaxed, undid that and relaxed again, and kept any form that was over 0.04 eV lower with no O–O or metal–metal bond. A wider search can still find lower ones. A sputtered or ALD film isn't made so, and its structure may differ.", "known_errors": "An initial-state shift can have the wrong sign beside a defect: in our first 450 or so defects, r²SCAN's hole added 0.4 to 1.0 eV at a hydroxyl, and took 0.3 to 1.0 eV from a metal with trapped electrons, 0.2 ± 0.1 from a hydride's metal and 0.1 ± 0.2 from an O beside a vacancy. Beside a charged defect that was alone, with no free carriers, the shifts would be roughly 0.2 eV higher for each positive charge and lower for each negative one, which can be 100% of them, and that isn't added. The few drawn atoms leave the zero of the shifts with a hole unsure by about 0.04 eV, or 8% of a shift of 0.5 eV. In five defects' cells, a cutoff of 600 eV or four k-points moved r²SCAN's shifts by at most 0.01 eV, or 2% of their mean size. Between gases, such shifts were within about 5% of those of PySCF with all electrons, though each metal had only two or three gases. No larger cell was tried, and no second code has repeated a film.", "lab_check": "Against hydroxyls' measured O 1s shifts in eight crystalline hydroxides and oxyhydroxides, r²SCAN's were 14% (0.16 eV) off on average, mostly too small, which passes our bar of 25%. LAK's and HSE06's were 12% off. In amorphous InGaZnO₄, ZnGa₂O₄ and ZnAl₂O₄, seven separations of O 1s from a metal's line, less the same in that metal's own oxide, were 92% (0.23 eV) off in r²SCAN, which misses that bar, though the sources themselves scatter by 0.1 to 0.3 eV. The shifts of metal–metal bonds in GaSe and InSe had the right sign and were 33% too small, but are too few for a test. No shift at a vacancy or a hydride was checked.", "series": "XPS shifts: single H atoms in oxygen vacancies in amorphous In–Ga–Zn oxide (In:Ga:Zn = 2:1:3)", "cell": {"name": "cell 6, site 136", "atoms_with_no_defect": "In24 Ga12 Zn36 O90", "side_Å": 12.56, "film's_density_g/cm³": 6.06}, "charge": "+1", "hydrogen_is": "H on metal", "metals_about_the_vacant_site_in_the_perfect_film": "In3Zn2", "atoms_within_4_Å_of_the_defect_or_described_below,_by_their_numbers_in_this_cell,_xyz_in_Å": "the vacant site: -1.82 -2.09 -2.42; H 161: 0.00 0.00 0.00; O 132: -1.76 -0.99 -1.28; O 125: -2.51 -2.51 -3.89; In 14: 0.87 -0.58 1.47; Zn 67: -0.13 -0.32 -1.99; Zn 48: -1.87 -2.63 -0.32; In 0: -2.70 -0.32 -3.35; Zn 64: -2.06 0.78 -0.27; In 18: -1.16 -4.16 -3.19; O 148: -0.59 -3.82 -1.20; In 2: -4.15 -2.95 -2.43; O 154: -0.52 0.80 2.46; O 82: 0.86 1.35 -2.18; O 100: -0.67 -0.22 -4.05; O 127: 2.66 0.40 0.75; O 83: 1.58 -1.38 -1.87; O 74: -4.51 -0.94 -2.40; In 22: 2.59 0.56 -1.32; O 75: -3.12 -4.77 -2.66; O 144: -1.42 2.67 0.17; O 90: -3.92 -2.84 -0.32; O 107: 1.19 -2.62 1.10; O 88: 0.75 -3.38 -4.04; Zn 37: 1.13 -3.03 -0.79; Ga 28: -0.59 2.64 2.15; Ga 24: -2.66 -3.19 -5.68; O 109: -2.64 1.38 -2.11; Zn 60: 2.46 2.07 1.78; O 143: -0.95 -1.82 3.06; O 155: -3.56 0.53 0.87; Zn 59: -1.41 2.87 -1.87; O 108: 1.02 3.27 1.50; Ga 29: 1.74 -1.88 -3.65; Zn 50: -0.64 -0.97 -5.83; O 152: 1.90 -0.85 3.39", "atoms": [{"line": "O 1s of atom 125", "is": "the most changed O within 4 Å", "neighbours_(and_how_many_O_each_metal_has)": "Ga at 1.92 Å (4 O), In at 2.24 Å (5 O), In at 2.24 Å (6 O), In at 2.27 Å (6 O)", "from_the_defect_Å": 1.68, "in_the_perfect_film": "Ga at 1.91 Å (4 O), In at 2.16 Å (6 O), In at 2.19 Å (6 O), In at 2.30 Å (6 O)", "moved_from_there_Å": 1.3, "initial-state_shift_in_r²SCAN_eV": 0.18, "of_which_the_change_from_the_perfect_film_eV": 0.4, "shift_with_the_hole_eV": {"r²SCAN": 0.11, "LAK": 0.14, "HSE06": 0.14}}, {"line": "In 3d of atom 14", "is": "the nearest metal to an H on metal", "neighbours": "O at 2.10, 2.16, 2.19 and 2.20 Å; H at 1.80 Å; nearest metal Zn at 3.10 Å", "from_the_defect_Å": 1.8, "in_the_perfect_film": "O at 2.08, 2.13, 2.14, 2.17, 2.31 and 2.50 Å; nearest metal Ga at 3.13 Å", "moved_from_there_Å": 0.26, "initial-state_shift_in_r²SCAN_eV": 0.16, "of_which_the_change_from_the_perfect_film_eV": 0.07, "shift_with_the_hole_eV": {"r²SCAN": 0.01, "LAK": -0.01, "HSE06": -0.01}}], "other_atoms_within_4_Å": {"columns": "the atom (and its neighbours), its distance from the defect in Å, its initial-state shift in r²SCAN, and the change in that from the perfect film, in eV", "rows": ["O 132 (InZn3) 1.58 -0.28 -0.34", "Zn 67 (4 O and 1 H, was 5 O) 2.02 0.18 0.23", "Zn 48 (4 O, was 5 O) 2.17 0.24 0.46", "In 0 (6 O) 2.18 -0.47 -0.28", "Zn 64 (4 O and 1 H, was 4 O) 2.22 -0.35 0.07", "In 18 (6 O) 2.31 -0.07 0.10", "O 148 (InZn3) 2.45 -0.33 0.28", "In 2 (5 O, was 6 O) 2.49 -0.01 0.33", "O 154 (InGa2) 2.64 0.01 -0.26", "O 82 (In2Zn2) 2.71 -0.34 0.01", "O 100 (In2Zn2) 2.73 -0.13 0.18", "O 127 (In2Zn2) 2.79 0.33 -0.03", "O 83 (InGaZn2) 2.81 0.51 0.06", "O 74 (In3, was In3Zn) 2.93 -0.57 -0.08", "In 22 (5 O) 2.96 0.17 -0.05", "O 75 (In3) 2.99 -0.21 0.03", "O 144 (InGaZn2) 3.03 -0.76 -0.07", "O 90 (In2Zn2) 3.07 0.35 0.19", "O 107 (InZn2) 3.08 -0.14 0.10", "O 88 (InGa2Zn) 3.30 0.72 0.00", "Zn 37 (4 O) 3.33 -0.30 0.02", "Ga 28 (5 O) 3.45 -0.25 -0.05", "Ga 24 (4 O) 3.54 0.21 0.01", "O 109 (InZn3) 3.58 -0.50 -0.21", "Zn 60 (4 O) 3.67 0.24 0.13", "O 143 (InGa2, was In2Ga2) 3.69 0.52 -0.14", "O 155 (Zn4) 3.70 -0.28 -0.13", "Zn 59 (4 O, was 5 O) 3.71 -0.43 0.07", "O 108 (Ga2Zn) 3.74 -0.04 0.09", "Ga 29 (4 O) 3.77 0.27 0.09", "Zn 50 (4 O) 3.77 0.01 0.11", "O 152 (In4) 3.98 0.24 0.19"]}, "initial-state_shifts_in_r²SCAN_of_the_cell's_89_O": {"mean_change_from_the_perfect_film_of_the_19_within_4_Å_eV": 0.01, "greatest_eV": {"here": 0.87, "at_the_same_sites_in_the_perfect_film": 0.96}, "number_over_+0.8_eV": {"here": 1, "at_the_same_sites_in_the_perfect_film": 1}}, "rough_addition_to_the_shifts_beside_the_defect_if_it_were_alone,_with_no_background_or_free_carriers,_as_a_point_charge_in_the_film's_calculated_static_permittivity_eV": 0.19, "mean_seconds_for_one_hole_on_16_vCPUs,_with_the_last_two_starting_from_r²SCAN's_orbitals": {"the start in PBEsol": 308, "r²SCAN": 514, "LAK": 605, "HSE06": 2870}, "run_times": ["r²SCAN ground state, with core levels and field gradients, in VASP, 2 runs (162 atoms): 582 to 612 s each on 16 vCPUs (Intel Xeon).", "single points with a core hole in r²SCAN, then LAK, then HSE06, in VASP, 2 runs (162 atoms): 3,807 to 4,794 s each on 16 vCPUs (AMD EPYC, Intel Xeon).", "LAK ground state, with core levels and field gradients, in VASP (162 atoms): 799 s on 16 vCPUs (AMD EPYC).", "HSE06 ground state, with core levels and field gradients, in VASP (162 atoms): 2,379 s on 16 vCPUs (Intel Xeon)."]}